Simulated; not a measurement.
{"formula": "ZnRhF5", "space_group": "C2/c", "property": "surface energy and band edges", "of": {"face": "(1 1 -1)", "termination": "half a plane of Rh, with F at 0.18 Å beneath it as cut"}, "method": {"name": "r²SCAN on a slab, with HSE06 for the band edges that are marked so", "program": "dft", "known_error": "In our tests on ten faces, ionisation energies were on average 0.4 eV off in HSE06 and 0.8 in r²SCAN, and up to 1.1 and 1.7 too low (MgO), and seven faces' affinities 0.3 and 0.4 eV off on average, and up to 0.9 and 1.2; the surface energy is untested."}, "notes": ["The band edges are the crystal's own, and leave out the face's states in the gap.", "The cut leaves half of one plane on each side, and a face that ends in a whole plane can have very different values.", "The cut breaks 7.7 Rh–F (1.97 to 1.98 Å) and 5.2 Zn–F (2.29 Å) bonds per nm², besides 5.2 Zn–F (2.48 Å) contacts, for the two new faces together.", "The slab is bare and stoichiometric. A learned potential (PET-OMat) chose its cut and starting positions, from which r²SCAN relaxed it, with its middle held. A reconstruction may have been missed.", "The remaining notes are on the crystal's structure and ground state.", "In our tests on compounds of Rh, Ir, Pd, Pt or Au with oxygen or a halogen, the gap in r²SCAN was typically 30 to 50% narrower than HSE06's, which may itself be too wide."], "caution": "Some of these results are doubtful; see the notes after them.", "values": {"surface_energy_J_per_m2": 0.69, "ionisation_energy_eV": 7.3, "electron_affinity_eV": 5.93, "ionisation_energy_hse06_eV": 8.44, "electron_affinity_hse06_eV": 5.21, "gap_at_face_eV": 0.25, "filled_surface_states_above_valence_top_eV": 0.25, "empty_surface_states_below_conduction_bottom_eV": 0.87, "tensile_surface_stress_averaged_over_directions_N_per_m": -0.5, "outer_atoms_move_out_from_slab_middle_A": {"Rh": -1.04}}, "structure": {"cell": {"a": 8.333, "b": 6.293, "c": 7.351, "beta": 114.21}, "sites": [["Zn", "4e", 0, 0.4811, 0.25], ["Rh", "4a", 0, 0, 0], ["F", "4e", 0, 0.1179, 0.25], ["F", "8f", -0.035, 0.3059, 0.5337], ["F", "8f", 0.2482, 0.5662, 0.8546]], "relaxed_in": "r²SCAN", "starting_structure": "a calculated one from the Alexandria database", "slab": {"atoms": 140, "thickness_A": 22.7, "surface_cell": {"a": 7.49, "b": 10.44, "gamma": 97.5}}}, "ground_state": {"method": "r²SCAN", "program": "dft", "energy_above_hull_meV_per_atom": 71, "magnetic_order": "none"}, "notes_on_the_results": {"notes": ["Relaxing forms new Rh–F bonds of 1.97 Å in place of severed ones.", "It moves F atoms by up to 3.3 Å, so the values are of a face that has rearranged, and may no longer end as it was cut.", "The surface energy isn't converged with thickness: a thinner slab gives 0.75 J/m².", "The remaining notes are on the crystal's structure and ground state.", "The crystal's relaxation moved far from the starting structure."]}, "run_times": {"this_property": ["The learned potential PET-OMat, first guess at the structure, which DFT may not use (14 atoms): 10 s on 4 vCPUs (AMD EPYC).", "The learned potential PET-OMat, screening and relaxations of candidate slabs, 3 runs (at most 128 atoms): from 3.6 min (1 face) to 17 min (16 faces) on 16 vCPUs (AMD EPYC), summing to 25 min.", "r²SCAN relaxation in a fixed cell, 7 runs (cell with vacuum): from 42 s (56 atoms, 6 k-points, 8 steps) to 6.6 min (140 atoms, 20 k-points, 6 steps) on 16 vCPUs (Intel Xeon), summing to 16 min.", "r²SCAN single point, 10 runs: from 24 s (42 atoms, 12 k-points, cell with vacuum) to 9.7 min (140 atoms, 48 k-points, cell with vacuum) on 16 vCPUs (Intel Xeon), summing to 20 min.", "r²SCAN single point, 2 runs: 36 s (14 atoms, 168 k-points) and 38 s (28 atoms, 48 k-points) on 4 vCPUs (Intel Xeon).", "r²SCAN single point with band energies, 3 runs (cell with vacuum): from 77 s (84 atoms, 12 k-points, bands at 20 k-points) to 13 min (140 atoms, 48 k-points, bands at 17 k-points) on 16 vCPUs (Intel Xeon), summing to 16 min.", "r²SCAN single point with band energies, 2 runs (14 atoms, bands at 1 k-point): 13 s (45 k-points) and 20 s (98 k-points) on 4 vCPUs (Intel Xeon).", "HSE06 single point with band energies (14 atoms, 98 k-points, bands at 2 k-points): 23 s on 16 vCPUs (Intel Xeon).", "HSE06 single point, 3 runs (cell with vacuum): from 2.2 min (56 atoms, 4 k-points) to 3.7 min (84 atoms, 6 k-points) on 16 vCPUs, summing to 9.6 min.", "Together these used 23 vCPU-hours.", "These runs were for 3 cuts of its faces together."]}}